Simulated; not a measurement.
{"formula": "Y2O3", "space_group": "C2/m", "property": "point defect", "of": {"defect": "F on O's site", "site": ["O", "4i", 0.0291, 0, 0.6569]}, "method": {"name": "HSE06 supercell at one k-point, with the atoms held where r²SCAN left them after a search in PBEsol, and corrected for its size", "program": "VASP 6.6.1, with our DFT code for the band gap and the permittivities, and pydefect 0.10.1 for the correction", "known_error": "Twenty donors' levels were 0.13 eV from measured ones on average, but the eight deeper than 0.1 eV were 0.3 off and the worst 1.2."}, "notes": ["Charges from +1 to −1 were calculated, in a supercell of 75 atoms whose images lie 10.2 Å apart. There, at one mean-value k-point, away from Γ, VASP relaxed eleven defect structures with PBEsol, and then, with r²SCAN, the best at each charge that the defect held. A relaxation stops, often at its first step in the second functional, once it is predicted to gain under 4 meV more in the first or 8 meV in the second, and that gain is counted. One that runs out of steps may have up to 50 meV left. The size correction (after Kumagai and Oba) uses a static permittivity of 17 to 26 by axis. Of three sites it is on the one that is lowest at a charge of +1, by 0.10 and 0.12 eV in PBEsol. Its other charges were started only there, and on another site its levels may differ. Of the five sites that O has, only three were calculated.", "Only the nearest neighbours are listed, so longer bonds may be left out.", "The remaining notes are on the crystal's structure and ground state.", "A real form can lie above another if it is made at high pressure or temperature. DFT can also misrank two forms, as r²SCAN puts rutile above anatase, and hcp Co above bcc.", "The gap in r²SCAN is typically 20 to 30% too narrow, by our tests."], "caution": "Some of these results are doubtful; see the notes after them.", "values": {"host_band_gap_eV": 5.61, "stable_charges": [1, 0, -1], "transition_levels": [{"charges": "+1/0", "above_valence_band_eV": 5.29, "below_conduction_band_eV": 0.31}, {"charges": "0/-1", "above_valence_band_eV": 5.42, "below_conduction_band_eV": 0.19}]}, "structure": {"cell": {"a": 13.947, "b": 3.489, "c": 8.613, "beta": 100.2}, "sites": [["Y", "4i", 0.1353, 0, 0.4875], ["Y", "4i", 0.1906, 0, 0.137], ["Y", "4i", 0.4671, 0, 0.1866], ["O", "2a", 0, 0, 0], ["O", "4i", 0.0291, 0, 0.6569], ["O", "4i", 0.2934, 0, 0.3767], ["O", "4i", 0.3254, 0, 0.0302], ["O", "4i", 0.3724, 0, 0.7177]], "relaxed_in": "r²SCAN", "starting_structure": "a calculated one from the Materials Project"}, "ground_state": {"method": "r²SCAN", "program": "our DFT code", "energy_above_hull_meV_per_atom": 34, "magnetic_order": "none"}, "notes_on_the_results": {"notes": ["VASP then ran HSE06 on four of the defect's structures and on the perfect cell, with the atoms held. Those are the states that were stable in r²SCAN or might become so, and the hybrid hasn't tested any other charge. The valence-band top is the perfect cell's highest level, moved by r²SCAN's step from its k-point to the true top, and the gap of 5.6 eV is HSE06's by our DFT code.", "As the Fermi level rises through the gap, the defect's charge goes from +1 to 0, then −1. (+1/0) lies 5.29 eV above the valence-band top and 0.31 eV below the conduction-band bottom. (0/−1) lies 5.42 eV above the valence-band top and 0.19 eV below the conduction-band bottom.", "Counting from the valence-band top, the study from r²SCAN's energies, in the same gap, has (+1/0) at 5.25 eV; (0/−1) at 5.34 eV.", "At a charge of +1, it has 4 Y at 2.30 to 2.65 Å and 1 O at 2.66 Å, where O had 4 Y at 2.20 to 2.41 Å and 1 O at 2.68 Å. At a charge of 0, with one unpaired electron and 68% of the atoms' spin on six Y, it has 4 Y at 2.29 to 2.73 Å and 1 O at 2.67 Å, where O had 4 Y at 2.20 to 2.41 Å and 1 O at 2.68 Å. At a charge of −1, it has 4 Y at 2.20 to 2.61 Å and 1 O at 2.77 Å, where O had 4 Y at 2.20 to 2.41 Å and 1 O at 2.68 Å, and lies 0.3 Å off the site.", "The charge 0 is stable by only 0.06 eV, which is within this method's error, so it may not be stable at all. HSE06 often makes so wide a gap too narrow, by a few tenths of an eV or, in the widest, by over 2 eV, so levels may lie further from one edge or both than is given, and one just inside the true gap may be missed.", "The remaining notes are on the crystal's structure and ground state.", "The crystal lies 34 meV per atom above another structure of this formula, a measured one (COD 1513300) in space group Ia-3."]}, "run_times": {"this_property": ["Our DFT code, r²SCAN single point (15 atoms, 60 k-points): 8 s on 4 vCPUs (AMD EPYC).", "Our DFT code, HSE06 single point with band energies (15 atoms, 36 k-points, bands at 3 k-points): 51 s on 16 vCPUs (AMD EPYC).", "Our DFT code, r²SCAN single point with band energies (15 atoms, 108 k-points, bands at 4 k-points): 9 s on 4 vCPUs (AMD EPYC).", "Our DFT code, r²SCAN DFPT Γ-point phonons, permittivity and Born charges with their ground state (15 atoms, 60 k-points, further k-points of its own for the field's response): 31 s on 16 vCPUs (Intel Xeon).", "pydefect, finite-size charge corrections, 17 runs: 2 to 4 s each on 4 vCPUs, summing to 43 s.", "Its runs, timed or not, include those on the perfect crystal, and the semilocal search for the defect's structures."]}}